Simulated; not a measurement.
{"formula": "CsAgNpS3", "space_group": "Cmcm", "property": "magnetic ground state among collinear orders", "method": {"name": "r²SCAN+rVV10", "program": "dft", "known_error": "On compounds of Ce, Yb and the actinides in our tests, it told rightly whether a magnet has a net moment or is an antiferromagnet in 29 of 41, and gave moments to 30 of 43 that have no magnetic order."}, "notes": ["The moments are spins alone, and a site's is that within a sphere whose radius is about 0.4 of its atom's shortest bond.", "A label such as S1 counts that element's sites, in the structure's order.", "A partly filled 5f shell has several states in r²SCAN, and a calculation can end in one that is up to 0.1 eV per atom above the lowest, with another gap and another ranking of the magnetic orders.", "The moments on neptunium are the spins alone, without the orbital moment, which opposes the spin and is usually as large or larger. The real moments on neptunium, and their order, may be quite different, or they may vanish.", "r²SCAN puts the filled 5f levels of neptunium too high and the empty ones too low, so the real gap may be much wider than r²SCAN's."], "caution": "Some of these results are doubtful; see the notes after them.", "structure": {"cell": {"a": 4.102, "b": 15.105, "c": 10.474}, "sites": [["Cs", "4c", 0, 0.2589, 0.25], ["Ag", "4c", 0, 0.5447, 0.25], ["Np", "4a", 0, 0, 0], ["S", "4c", 0, 0.9456, 0.25], ["S", "8f", 0, 0.383, 0.5382]], "relaxed_in": "r²SCAN+rVV10", "starting_structure": "a measured one from the Crystallography Open Database"}, "values": {"magnetic_order": "ferromagnetic", "kind_of_order_is_decided_in_this_method": false, "net_moment_μB_per_formula_unit": 3.0, "magnetisation_T": 0.22, "site_moments_μB": {"Np": 2.99, "S1": -0.06, "S2": -0.06}, "list_of_orders": [{"order": "parallel spins", "energy_meV_per_magnetic_atom": 0}, {"order": "spins opposed in none of the Np–Np pairs at 4.09 Å, none at 5.22 Å and all at 7.85 Å", "energy_meV_per_magnetic_atom": 0.0}, {"order": "spins opposed in none of the Np–Np pairs at 4.09 Å, half at 5.22 Å and none at 7.85 Å", "energy_meV_per_magnetic_atom": 4.7}, {"order": "spins opposed in none of the Np–Np pairs at 4.09 Å, half at 5.22 Å and all at 7.85 Å", "energy_meV_per_magnetic_atom": 4.7}, {"order": "spins opposed in none of the Np–Np pairs at 4.09 Å, all at 5.22 Å and all at 7.85 Å", "energy_meV_per_magnetic_atom": 9.3}]}, "ground_state": {"method": "r²SCAN+rVV10", "program": "dft", "energy_above_hull_meV_per_atom": 0}, "notes_on_the_results": {"notes": ["By their coarse meshes of k-points, the list's energies can be several meV off.", "The magnetic order is undecided, since the lowest states are too close to rank with confidence. One of them has opposed spins and no net moment, and the values are for another. The pairs that S bridges at over 140° are Np–S–Np at 5.24 Å (145°).", "This is the lowest state found from ten collinear starts. The list's distances and energies, per Np, are from rougher runs with fewer k-points, on the structure relaxed from parallel spins. With the two compared states relaxed and with the full k-points, the best other state lies within 0.1 meV per Np of it. The list leaves out further states, from +12.1 up.", "Its bands and formation energy have no values with spin–orbit coupling, since the further runs for that didn't find the crystal's gap again, even without the coupling.", "The sizes of their spin moments in μB with the coupling, and in brackets without it, are: Np 2.83 (2.97), net 2.88 (3.00) per formula unit."]}}